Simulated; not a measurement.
{"formula": "Sc2ZrZn8", "space_group": "Immm", "property": "electric field gradients and quadrupole couplings", "method": {"name": "r²SCAN", "program": "dft", "known_error": "In our tests on 74 crystals, 83 quadrupole couplings of various elements lay typically 10% from the measured ones, and within 25% four times in five, though small ones can be far off."}, "notes": ["The gradients are for atoms at rest. Vzz is the tensor's principal value of largest size. A coupling is the size of eQVzz/h, for the isotope's tabulated quadrupole moment Q (Stone, IAEA, INDC(NDS)-0833, 2021). A site's number counts its element's sites in the structure's order."], "caution": "Some of these results are doubtful; see the notes after them.", "values": {"sites": {"Sc": {"Vzz_1e21_V_per_m2": 1.35, "asymmetry": 0.77, "Vzz_axis": "along a", "isotope": "45Sc", "quadrupole_coupling_size_MHz": 7.19, "highest_NQR_line_MHz": 1.44}, "Zr": {"Vzz_1e21_V_per_m2": 7.56, "asymmetry": 0.61, "isotope": "91Zr", "quadrupole_coupling_size_MHz": 32.2, "highest_NQR_line_MHz": 9.08}, "Zn1": {"Vzz_1e21_V_per_m2": 0.97, "asymmetry": 0.57, "isotope": "67Zn", "quadrupole_coupling_size_MHz": 2.87, "highest_NQR_line_MHz": 0.815}, "Zn2": {"Vzz_1e21_V_per_m2": 2.64, "asymmetry": 0.12, "isotope": "67Zn", "quadrupole_coupling_size_MHz": 7.79, "highest_NQR_line_MHz": 2.33}, "Zn3": {"Vzz_1e21_V_per_m2": 1.19, "asymmetry": 0.86, "isotope": "67Zn", "quadrupole_coupling_size_MHz": 3.5, "highest_NQR_line_MHz": 0.946}}}, "structure": {"cell": {"a": 4.626, "b": 5.563, "c": 13.91}, "sites": [["Sc", "4i", 0, 0, 0.3121], ["Zr", "2b", 0, 0.5, 0.5], ["Zn", "4f", 0.2528, 0.5, 0], ["Zn", "4j", 0.5, 0, 0.2014], ["Zn", "8l", 0, 0.2278, 0.1251]], "relaxed_in": "r²SCAN", "starting_structure": "a calculated one from the Alexandria database"}, "ground_state": {"method": "r²SCAN", "program": "dft", "energy_above_hull_meV_per_atom": 64, "magnetic_order": "none"}, "notes_on_the_results": {"notes": ["At Zr, Zn1, Zn2 and Zn3, a coarser mesh of k-points may change the gradient by up to a quarter, or by 0.04 × 10²¹ V/m² where it is small.", "Where the asymmetry is near 1, Vzz's sign and axis say little."]}, "run_times": {"this_property": ["r²SCAN single point with electric field gradients (11 atoms, 1,125 k-points): 20 s on 16 vCPUs (AMD EPYC).", "r²SCAN single point with electric field gradients (11 atoms, 480 k-points): 26 s on 4 vCPUs (AMD EPYC).", "Together these used 7.1 vCPU-minutes."]}}